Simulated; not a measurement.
{"formula": "TiTa3Nb4", "space_group": "P4/mmm", "property": "magnetic ground state among collinear orders", "method": {"name": "r²SCAN", "program": "dft", "known_error": "On metals with no moment on V to Ni or in an f shell in our tests, it told rightly whether a magnet has a net moment or is an antiferromagnet in 4 of 7, gave moments to 7 of 18 that have no magnetic order, and made weak magnets' moments several times too large. Its competing phases and elements may have used any of our builds. Put on one zero, their energies agreed within 0.13 meV per atom in nine of ten, but about one magnetic run in fifty ended in another state."}, "notes": ["The moments are spins alone, and a site's is that within a sphere whose radius is about 0.4 of its atom's shortest bond.", "A label such as Ta2 counts that element's sites, in the structure's order.", "The values with spin–orbit coupling rest on a further run, with no atom moved and the spins started along c. All the others leave it out.", "r²SCAN can give a metal moments that are too large, or that the real one lacks, and can choose the wrong order."], "caution": "Some of these results are doubtful; see the notes after them.", "structure": {"cell": {"a": 4.671, "c": 6.588}, "sites": [["Ti", "1a", 0, 0, 0], ["Ta", "1b", 0, 0, 0.5], ["Ta", "1c", 0.5, 0.5, 0], ["Ta", "1d", 0.5, 0.5, 0.5], ["Nb", "4i", 0, 0.5, 0.2518]], "relaxed_in": "r²SCAN", "starting_structure": "a calculated one from the Alexandria database"}, "values": {"magnetic_order": "ferromagnetic", "kind_of_order_is_decided_in_this_method": true, "net_moment_μB_per_formula_unit": 1.23, "magnetisation_T": 0.1, "site_moments_μB": {"Ti": 0.6, "Ta2": -0.11, "Ta3": 0.05, "Nb": 0.09}, "spin_polarisation_at_fermi_level_percent": -4, "with_spin_orbit": {"sizes_of_spin_moments_μB": {"Ti": 0.57}, "net_spin_moment_μB_per_formula_unit": 1.16}, "without_it_on_the_same_k_points": {"sizes_of_spin_moments_μB": {"Ti": 0.55}, "net_spin_moment_μB_per_formula_unit": 1.13}, "list_of_orders": [{"order": "parallel spins", "energy_meV_per_magnetic_atom": 0}, {"order": "spins opposed in 1/4 of the Ti–Ti pairs at 4.67 Å and all at 6.59 Å", "energy_meV_per_magnetic_atom": 11.1}, {"order": "spins opposed in none of the Ti–Ti pairs at 4.67 Å and all at 6.59 Å", "energy_meV_per_magnetic_atom": 11.3}, {"order": "spins opposed in half of the Ti–Ti pairs at 4.67 Å and all at 6.59 Å", "energy_meV_per_magnetic_atom": 14.2}, {"order": "spins opposed in all of the Ti–Ti pairs at 4.67 Å and all at 6.59 Å (0.3 μB on Ti)", "energy_meV_per_magnetic_atom": 17.1}]}, "ground_state": {"method": "r²SCAN", "program": "dft", "energy_above_hull_meV_per_atom": 33}, "notes_on_the_results": {"notes": ["By their coarse meshes of k-points, the list's energies can be several meV off.", "The polarisation is averaged over about 0.1 eV, and is negative since it favours the minority spin.", "This is the lowest state found from eight collinear starts. The list's distances and energies, per Ti, are from rougher runs with fewer k-points, on the structure relaxed from parallel spins. With the full k-points, and relaxed only where that promised a gain, the best other state of short period (spins opposed in none of the pairs at 4.67 Å and all at 6.59 Å) lies 6.7 meV per Ti higher. An order that turns over less often, as with two layers up and two down, or unevenly, as with one spin in four, lies closer to parallel spins, at +4.3 meV per Ti with the full k-points, but isn't counted as the best other state. The list leaves out further states, from +23 up."]}}